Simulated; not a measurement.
{"material": "Ce(001) on V₂C(111) (ζ-Fe₂N structure)", "family": "metal films on conducting carbides and nitrides", "design": {"metal": "Ce(001)", "substrate": "V2C(111)"}, "method": "The DFT code. r²SCAN+rVV10 with PAW at 450 eV, with spin where the film is Fe, Co, Ni or Cr. A film of four planes (six for Ga, Sb and Bi) is strained to share a cell with the ceramic's slab, usually of up to 140 atoms. PET-MAD picks the best of 16 placings, and DFT relaxes the ceramic's upper half and the film's two nearest planes, with the rest of the film rigid. Each material's crystal and surface energy were calculated once beforehand, and aren't among a design's timed runs.", "check_against_measurements": {"summary": "The work of adhesion was compared with published wetting, mostly read at second hand (Samsonov 1980, Xiao 1996, Nicholas 1998, Frage 2002, and others). Nearly all is of liquid drops, whose works were divided by 0.78, the median ratio of the liquids' measured tensions to the calculated surface energies. Only six pairs on these crystals were scored, too few for a verdict. Changes between Ag, Cu, Co and Ni on TiN were 0.89 J/m² off, against 1.68 for predicting none. The one change of substrate was 2.7 J/m² off, against a single doubtful angle for Co on ZrN, so the least change is supported only for a change of metal. On TiN and TiC, Ag, Cu, Co and Sn came out 0.5 to 1.2 J/m² too high. Pairs that reacted in the laboratory or were disputed were left out, though some are allowed here, such as Co on TiC. The angle was not scored, and the height is unchecked. Those six are all on the rock salt structure. Two that were found later, Cu on Mo₂C and Ag on Ti₂SnC, were missed by 0.1 and 0.2 J/m². The second was calculated to wet fully, so its value is just twice silver's surface energy. The other structures are unchecked, as are films of Sb, Bi and compounds.", "properties": {"work of adhesion": {"bar": "missed, with an error in a change of 1.30 J/m² where at most 0.45 was allowed, on 4 independent changes where 8 were needed", "least_change_taken_as_resolved": "1.5 J/m²"}}}, "no_result": "A structure did not settle.", "run_times": ["search of a film's placings with PET-MAD (160 atoms): 247 s on 16 vCPUs (AMD EPYC).", "r²SCAN+rVV10 relaxation of a slab, 14 runs (52 to 160 atoms): 4,846 to 8,296 s each on 16 vCPUs (AMD EPYC, Intel Xeon).", "r²SCAN+rVV10 relaxation of a slab (108 atoms): 188 s on 16 vCPUs (Intel Xeon)."]}